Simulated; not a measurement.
{"formula": "(H3O)Br·H2O", "space_group": "P2_1/c", "property": "band gap", "method": {"name": "HSE06, without phonons or spin–orbit coupling, but for the values that name the coupling", "program": "dft", "known_error": "In our tests on crystals of molecules or rare-gas atoms, HSE06's gap was 2 to 4.6 eV narrower than our G₀W₀'s and 3.8 narrower than one measured band gap, though 0.3 above one edge of absorption."}, "structure": {"cell": {"a": 4.067, "b": 12.213, "c": 6.961, "beta": 101.17}, "sites": [["O", "4e", 0.0895, 0.1198, 0.0368], ["O", "4e", 0.1516, 0.5551, 0.1944], ["H", "4e", 0.0342, 0.5928, 0.3413], ["H", "4e", 0.0823, 0.6419, 0.5795], ["H", "4e", 0.2337, 0.185, 0.0773], ["H", "4e", 0.2365, 0.6018, 0.1006], ["H", "4e", 0.2632, 0.0162, 0.6966], ["Br", "4e", 0.4493, 0.6721, 0.8421]], "relaxed_in": "r²SCAN+rVV10", "starting_structure": "a calculated one from the Materials Project"}, "values": {"band_gap_eV": 5.72, "gap_type": "direct", "valence_top_at": "Γ", "conduction_bottom_at": "Γ", "least_direct_gap_eV": 5.72, "band_gap_with_spin_orbit_eV": 5.65}, "ground_state": {"method": "r²SCAN+rVV10", "program": "dft", "energy_above_hull_meV_per_atom": 3, "band_gap_eV": 4.94, "magnetic_order": "none"}, "notes_on_the_results": {"notes": ["The gap with spin–orbit coupling is HSE06's, less the 0.07 eV that the coupling takes from the gap in r²SCAN on this structure."]}, "run_times": {"this_property": ["HSE06 single point with band energies (32 atoms, 20 k-points, bands at 6 k-points): 14 s on 16 vCPUs (AMD EPYC).", "r²SCAN single point (32 atoms, 36 k-points): 11 s on 4 vCPUs (AMD EPYC).", "r²SCAN single point (32 atoms, 135 k-points): 8 s on 16 vCPUs (AMD EPYC).", "r²SCAN single point with band energies, 3 runs (32 atoms, 36 k-points): from 5 s (bands at 8 k-points) to 10 s (bands at 82 k-points) on 16 vCPUs (AMD EPYC), summing to 21 s.", "r²SCAN+SOC single point with band energies (32 atoms, 36 k-points, with a search for the band edges over many further k-points): 14 s on 16 vCPUs (AMD EPYC).", "Together these used 16 vCPU-minutes.", "Of these, the runs added for a study of the band edges with spin–orbit coupling (methods run: r²SCAN, r²SCAN+SOC) used 12 vCPU-minutes.", "A calculation may also rest on runs that weren't added for it."]}}